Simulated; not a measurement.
{"formula": "Sr2CdGe2OS6", "space_group": "P-42_1m", "property": "the gap in a hybrid made for molecules, with unscreened exchange at long range", "method": {"name": "a long-range corrected hybrid, starting from the crystal as relaxed in r²SCAN", "program": "dft", "settings": {"hybrid": "CAM-B3LYP"}, "run_in": "CAM-B3LYP", "as_run": ["The DFT code calculated the crystal as relaxed in r²SCAN, with no atom moved, in CAM-B3LYP, which has 19% exact exchange at short range and 65% at long range, with parameters fitted to molecules."], "in_general": "CAM-B3LYP (Yanai et al., 2004) and LC-ωPBE (Vydrov and Scuseria, 2006) lack a crystal's screening. Spin–orbit coupling and zero-point motion are left out. Allowing for those, in our tests CAM-B3LYP's gaps were 1 to 3 eV too wide in semiconductors and main-group oxides, and LC-ωPBE's 4 to 5, reaching 5 and 7 with partly filled d shells. CAM-B3LYP was within about 1 eV in alkali halides and alkaline-earth fluorides. The DFT code gives the levels and the moments. Our own scripts find the band edges, taking levels between the k-mesh's points from a like hybrid of shorter range."}, "notes": ["The DFT code calculated the crystal as relaxed in r²SCAN, with no atom moved, in CAM-B3LYP, which has 19% exact exchange at short range and 65% at long range, with parameters fitted to molecules."], "values": {"band_gap_by_CAM-B3LYP_in_eV": 6.43}, "structure": {"cell": {"a": 9.665, "c": 6.24}, "sites": [["Sr", "4e", 0.1558, 0.6558, 0.4875], ["Cd", "2a", 0, 0, 0], ["Ge", "4e", 0.3762, 0.8762, 0.0951], ["O", "2c", 0, 0.5, 0.788], ["S", "4e", 0.3664, 0.8664, 0.7507], ["S", "8f", 0.0623, 0.1848, 0.7345]], "relaxed_in": "r²SCAN", "starting_structure": "a measured one from the Crystallography Open Database"}, "notes_on_the_results": {"notes": ["Band gap (CAM-B3LYP): 6.43 eV, indirect, from Z to Γ. The least direct gap is 6.47 eV, at Γ. r²SCAN's own gap is 2.90 eV, and its least direct gap is 2.98 eV."]}, "run_times": {"this_calculation": ["CAM-B3LYP single point (24 atoms, 16 k-points): 4.4 min on 16 vCPUs (AMD EPYC).", "The DFT code, double-range-separated hybrid single point with band energies (24 atoms, 16 k-points, bands at 2 k-points): 2.1 min on 16 vCPUs (AMD EPYC).", "Together these used 1.8 vCPU-hours."]}}